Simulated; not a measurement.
{"formula": "Cd(BF4)Br", "space_group": "C2/m", "property": "Bader charges", "method": {"name": "r²SCAN+rVV10, with Bader's analysis of the density", "program": "our DFT code", "known_error": "In our tests on over 100 crystals, our DFT code's and VASP's mean charges of an element differed by 0.01 e in the median, and by about 0.3 e at most, in perchlorates, where our DFT code's match a calculation with all the electrons."}, "notes": ["A Bader charge is not an oxidation state: in a salt it's usually smaller, and in an alloy it also counts how the atoms share the space.", "Our own script averages the atoms' charges, and gives any maximum of the density on a bond between two like atoms of a non-metal or metalloid to those atoms.", "The remaining notes are on the crystal's structure and ground state.", "The gap of a halide in r²SCAN+rVV10 is typically 25 to 35% too narrow, by our tests."], "caution": "The crystal's structure or ground state is in some doubt; see the notes after the results.", "structure": {"cell": {"a": 9.948, "b": 6.842, "c": 7.531, "beta": 118.66}, "sites": [["Cd", "4i", 0.192, 0, 0.1809], ["B", "4i", 0.4019, 0, 0.7082], ["Br", "4i", 0.0692, 0, 0.794], ["F", "4i", 0.3664, 0, 0.5013], ["F", "4i", 0.4386, 0, 0.1741], ["F", "8j", 0.1625, 0.334, 0.2552]], "relaxed_in": "r²SCAN+rVV10", "starting_structure": "a calculated one from the Alexandria database"}, "values": {"mean_charges_e": {"Cd": 1.35, "B": 2.52, "Br": -0.46, "F": -0.85}, "mean_basin_volumes_Å3": {"Cd": 16.6, "B": 1.0, "Br": 35.7, "F": 14.7}}, "ground_state": {"method": "r²SCAN+rVV10", "program": "our DFT code", "energy_above_hull_meV_per_atom": 66, "magnetic_order": "none"}, "notes_on_the_results": {"notes": ["The remaining notes are on the crystal's structure and ground state.", "The crystal's relaxation moved far from the starting structure.", "The crystal's strongest bonds, judged by their lengths, formed layers before its relaxation, and now form a three-dimensional network.", "Started from a learned potential's guess instead, DFT relaxes the crystal into another form, with space group C2/m and 17.46 Å³ per atom, which is 4 meV per atom lower."]}, "run_times": {"this_property": ["Our DFT code, r²SCAN+rVV10 single point with Bader charges (14 atoms, 180 k-points): 10 s on 16 vCPUs (Intel Xeon)."]}}